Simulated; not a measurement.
{"formula": "La2GeB2O8", "space_group": "Pbcn", "property": "refractive index and optical absorption", "method": {"name": "r²SCAN by independent particles, moved to HSE06's gap, without excitons, local fields, phonons or spin–orbit coupling", "program": "dft", "known_error": "In our tests on 54 crystals with direct gaps over 1.2 eV, it missed the refractive index measured below the gap by 3% on average, while Abbe numbers were about a quarter too high, and absorption near the edge was often only half the measured."}, "notes": ["r²SCAN misplaces the f levels of La, so the transitions from or to them are unreliable.", "The onsets share the error of HSE06's gap. In our tests on 19 crystals other than halides to which it gave over 6 eV, HSE06 missed the measured gap, mostly an edge of absorption, by 0.65 eV on average, and was usually too narrow.", "The remaining notes are on the crystal's structure and ground state.", "The gap in r²SCAN is typically 20 to 30% too narrow, by our tests."], "values": {"refractive_index_at_long_wavelengths": 1.84, "electronic_permittivity": 3.39, "refractive_index_at_589_nm": 1.86, "refractive_index_at_589_nm_by_polarisation": {"along a": 1.89, "along b": 1.85, "along c": 1.85}, "birefringence_at_long_wavelengths": 0.043, "birefringence_at_589_nm": 0.046, "abbe_number": 57, "onset_of_direct_absorption_at_1_per_μm_eV": 6.66, "onset_above_band_gap_eV": 0.19, "onset_of_direct_absorption_at_10_per_μm_eV": 7.03, "direct_absorption_at_589_nm_per_μm": 0, "efficiency_of_an_ideal_solar_cell_0.5_μm_thick_by_direct_absorption_percent": 0.0}, "structure": {"cell": {"a": 13.911, "b": 4.55, "c": 9.665}, "sites": [["La", "8d", 0.1404, 0.041, 0.0263], ["Ge", "4c", 0, 0.5783, 0.25], ["B", "8d", 0.2005, 0.4653, 0.2947], ["O", "8d", 0.0051, 0.2057, 0.8971], ["O", "8d", 0.1056, 0.3588, 0.2338], ["O", "8d", 0.193, 0.4614, 0.4425], ["O", "8d", 0.2226, 0.235, 0.7387]], "relaxed_in": "r²SCAN", "starting_structure": "a guess, made by putting other elements into another crystal's structure, and relaxing or resizing it with learned potentials"}, "ground_state": {"method": "r²SCAN", "program": "dft", "energy_above_hull_meV_per_atom": 2, "magnetic_order": "none"}, "notes_on_the_results": {"notes": ["Every transition is moved up by 1.17 eV, which makes the least direct gap 6.48 eV, as in HSE06. That is also its band gap, to within 0.02 eV.", "The transition across r²SCAN's least direct gap, at Γ, is weak: its Kane energy 2|p|²/m is 0.19 eV, as a mean over polarisations (0.00 along a, 0.58 along b and 0.00 along c). The first transition at that point whose mean Kane energy is 1 eV or more lies 0.69 eV higher.", "Some polarisation reaches 1 per μm at 6.62 eV, and at 6.75 eV all of them do, a spread of 0.13 eV. By axis, it is first reached at 6.66 eV along a, 6.62 eV along b and 6.75 eV along c.", "Up to 13 eV, the mean ε₂, smoothed by 0.1 eV, has peaks of 3.5 at 9.1 eV and 4.5 at 11.4 eV."]}, "run_times": {"this_property": ["HSE06 single point with band energies (52 atoms, 8 k-points, bands at 5 k-points): 35 s on 16 vCPUs (AMD EPYC).", "r²SCAN single point with independent-particle optics (52 atoms, 24 k-points, 415 bands, k·p interpolation between the k-points): 4.6 min on 4 vCPUs (AMD EPYC).", "r²SCAN single point with independent-particle optics (52 atoms, 24 k-points, 1 k-point for the optics, 187 empty bands): 45 s on 16 vCPUs (AMD EPYC).", "Together these used 40 vCPU-minutes."]}}